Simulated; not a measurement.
{"formula": "YCo4Au3O12", "space_group": "Im-3", "property": "band gap under pressure", "method": {"name": "r²SCAN+U (U = 2.3 eV on Co), from cells of slightly less and more volume with the shape and atoms relaxed, at 0 K", "program": "dft", "known_error": "In our tests of r²SCAN on nine mostly stiff crystals without moments, the gap's dE/d ln V was on average 1.0 eV from the measured one and its dE/dP 7 meV per GPa, though a soft crystal's error per GPa can be many times that."}, "notes": ["The slopes leave out spin–orbit coupling, which can change them.", "The remaining notes are on the crystal's structure and ground state.", "In a compound of low-spin Fe, Co or Ni without moments, the gap in r²SCAN+U can be too wide as well as too narrow."], "caution": "Some of these results are doubtful; see the notes after them.", "values": {"gap_slope_with_pressure_meV_per_GPa": 4.8, "gap_slope_with_log_volume_eV": -1.13, "least_direct_gap_slope_with_log_volume_eV": -0.99, "hydrostatic_bulk_modulus_GPa": 238}, "structure": {"cell": {"a": 7.317}, "sites": [["Y", "2a", 0, 0, 0], ["Co", "8c", 0.25, 0.25, 0.25], ["Au", "6b", 0, 0.5, 0.5], ["O", "24g", 0, 0.1765, 0.2913]], "relaxed_in": "r²SCAN+U (U = 2.3 eV on Co)", "starting_structure": "a calculated one from the Open Quantum Materials Database"}, "ground_state": {"method": "r²SCAN+U", "program": "dft", "energy_above_hull_meV_per_atom": 12, "band_gap_eV": 1.45, "band_gap_with_spin_orbit_eV": 1.44, "magnetic_order": "none"}, "notes_on_the_results": {"notes": ["With 2% less and more volume (steps of 0.02 in ln V), and the shape and atoms relaxed, the pressure changes by +4.99 and −4.54 GPa, which is a bulk modulus of 238 GPa.", "The r²SCAN+U gap changes by +23 meV when squeezed and by −23 meV when stretched, so dE/d ln V is −1.13 eV and dE/dP is 4.8 meV per GPa.", "The least direct gap changes by +20 meV when squeezed and by −20 meV when stretched, so its dE/d ln V is −0.99 eV and its dE/dP is 4.1 meV per GPa.", "A slope of under 1 eV in the volume is within the method's error, so even its sign is unsure."]}, "run_times": {"this_property": ["r²SCAN+U relaxation in a fixed cell, 6 runs (20 atoms, 192 k-points): from 12 s (1 step) to 21 s (4 steps) on 16 vCPUs (AMD EPYC), summing to 99 s.", "r²SCAN+U single point with band energies, 3 runs (20 atoms, 192 k-points, bands at 45 k-points): 6 to 11 s each on 16 vCPUs (AMD EPYC), summing to 28 s.", "Together these used 34 vCPU-minutes."]}}